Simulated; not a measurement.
{"formula": "Mg3ZrTi2N6", "space_group": "C2/m", "property": "band gap", "method": {"name": "HSE06, without phonons or spin–orbit coupling, but for the values that name the coupling", "program": "dft", "known_error": "In our tests on 150 semiconductors to which it gave 1 to 4 eV, HSE06 missed the measured gap by 0.3 eV on average, and was up to about 1 eV too narrow in ionic ones."}, "notes": ["Coordinates of k are in the reciprocal axes of the conventional cell."], "values": {"band_gap_eV": 1.51, "gap_type": "indirect", "valence_top_at": "Γ", "conduction_bottom_at": "zone-boundary point k = (0, 1, 0)", "least_direct_gap_eV": 2.35, "least_direct_gap_at": "zone-boundary point k = (0.5, 0.5, −0.5)", "band_gap_with_spin_orbit_eV": 1.5}, "structure": {"cell": {"a": 5.337, "b": 9.25, "c": 5.338, "beta": 109.42}, "sites": [["Mg", "2a", 0, 0, 0], ["Mg", "4g", 0, 0.3308, 0], ["Zr", "2d", 0, 0.5, 0.5], ["Ti", "4h", 0, 0.1667, 0.5], ["N", "4i", 0.2332, 0, 0.7341], ["N", "8j", 0.2505, 0.1723, 0.2684]], "relaxed_in": "r²SCAN", "starting_structure": "a calculated one from the Alexandria database"}, "ground_state": {"method": "r²SCAN", "program": "dft", "energy_above_hull_meV_per_atom": 27, "band_gap_eV": 0.87, "magnetic_order": "none"}, "notes_on_the_results": {"notes": ["The gap with spin–orbit coupling is HSE06's, less the 0.01 eV that the coupling takes from the gap in r²SCAN on this structure."]}, "run_times": {"this_property": ["HSE06 single point with band energies (12 atoms, 5×5×5 k-mesh, bands at 2 k-points): 3.8 min on 16 vCPUs (Intel Xeon).", "r²SCAN+SOC single point with band energies (12 atoms, 5×5×5 k-mesh, with a search for the band edges): 90 s on 16 vCPUs (AMD EPYC).", "Together these used 84 vCPU-minutes.", "Of these, the runs added for a study of the band edges with spin–orbit coupling used 24 vCPU-minutes."]}}